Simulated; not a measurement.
{"subject": "A step of wet etching: the In–O bond of In(OH)₂(H₂O)–OIn(OH)₂(H₂O), attacked in water by HBr, with 3 further water molecules", "context": "The cluster is a free molecule that stands for one site of In₂O₃, with no lattice to hold it. A metal starts with at most four neighbours here, fewer than it has in many solids, and so may react far more easily than its film. Its levels include its uptake of water, which is taken to be fast, so they aren't like for like with a nonmetal's. It can take up only the case's own few waters, which it shares with any second metal, so it may still have too few. The etchant is met in hydrobromic acid. Clusters and etchants are crossed systematically, so this needn't be a workable etch, and one step's rate isn't a film's etch rate.", "cluster_smiles": "[OH][In]([OH])(<-[OH2])[O:2][In:1]([OH])([OH])<-[OH2]", "etchant_smiles": "[BrH:3]", "numbered_atoms": "1 is the centre, 2 leaves it, and 3 or an atom like it attacks. Protons on N, O, S and halogens are free to move, so the names are of the starting forms.", "total_charge": 0, "method": {"search": "A learned potential (OrbMol-v2), with a correction for the solvent that we fitted to DFT, searched at random for the complexes, intermediates and saddles, with protons passing directly or by way of the other molecules. It kept only paths on which the named etchant breaks the named bond, though a water may bind the centre too, and which leave the cluster's other bonds whole. So an attack by another of the molecules, on another bond or on a capping group may be faster. It also left out structures with a further bridge to a metal, which can be much lower. Most of that search ran on a quicker network that we taught to copy the potential, which then refined the lowest. A second search tried more of the waters on each metal, and other ways of sharing them and their protons, at the minima and saddles of the likelier paths, and a third did so again at those that then seemed to decide the barrier. DFT converged those that seemed clearly lower, and ωB97M-V chose among them. B3LYP-D4 binds each of a metal's ligands about 10 kJ/mol more weakly than ωB97M-V. That, and its liking for H₃O⁺, were then allowed for in choosing those forms, the paths and the side wells. All structures are closed shells, so no path by way of radicals, or of the solid's own electrons and holes, was searched.", "structures_and_vibrations": "B3LYP-D4 in PySCF, in a C-PCM continuum of water with SMD's radii (but at least 2 Å for metals), then converged the lowest candidates, followed each saddle downhill to both its ends by relaxations in short steps, and gave the vibrations, by differences of its forces. Its basis is def2-SVP on H to F, and def2-TZVP on heavier atoms without the main groups' f functions, with diffuse functions on N, chalcogens and halogens. Every structure, vibration and energy here is from DFT or beyond. ", "energies": "Final energies are single points by PySCF, in the def2-TZVPD basis with density fitting, in SMD's continuum of water at 25 °C, with SMD18's radii for Br and I and at least 2 Å for each metal. Elements past Kr have def2's scalar-relativistic core potentials, and there is no other relativity, no spin–orbit coupling and no counterpoise correction. The second continuum is C-PCM, with 1.2 times the van der Waals radii (1.32 Å for H, and at least 2.4 Å for metals) and no surface tensions. The values in a vacuum are on the same structures. There most ions with two or more negative charges don't bind their last electrons, which only the basis holds in. CCSD(T) is a composite estimate of its basis limit in a vacuum, with ωB97M-V's solvation energy added: Hartree–Fock in quadruple zeta, MP2's correlation extrapolated from triple and quadruple zeta (both by PySCF), and Psi4's DLPNO-CCSD(T) less its local MP2 in triple zeta, with its normal cut-offs, but for a tight one on pairs and looser ones on triples. The bases are jun-cc-pV(n+d)Z for H, B to F and Al to Cl, cc-pwCVnZ for the d block, and aug-cc-pwCVnZ less its highest diffuse shell for the heavier p block, with core potentials from Cu on. The d block's outer cores and the heavier p block's d shells are correlated, and other cores are frozen. On 14 small reactions of ours, the local approximation was 0.014 eV (0.6% of their mean size) from canonical CCSD(T) on average, and at most 0.04 eV (3%), and bound every complex a little too weakly.", "charges_and_bond_orders": "Charges, Wiberg's bond orders (both in intrinsic atomic orbitals) and frontier levels are ωB97M-V's in SMD. Atoms are numbered by their lines in that point's own structure, and angles are in degrees.", "free_energies": "A free energy adds to each method's energy the zero-point and thermal terms of a rigid rotor and harmonic oscillator, with Grimme's free-rotor entropy for soft modes, at 1 mol/L. Each state is the lowest arrangement that was found for it, with no symmetry number or entropy of conformers, so values are for one bond. Changes of conformer and of hydrogen bonds, the moves of protons away from an intermediate's centre or within the reactants' and products' complexes, and a metal's uptake of water are all taken to be fast.", "barriers_and_rates": "The barrier is the largest rise in free energy along the path, from the separate reactants, their complex, or any intermediate that is reached before that rise's top. B3LYP-D4, with estimated thermal terms, judges which minima off the path are so reached. But where such a minimum seemed deep enough to raise the barrier, and its way in lay within about 30 kJ/mol of that top, ωB97M-V at 25 °C settles it for all methods. Every method's barrier is along the path that is lowest by ωB97M-V, which needn't be its own lowest. Rates are Eyring's, with no tunnelling or recrossing. The continuum is that of pure water at 25 °C at every temperature, which is a rough stand-in for a hot or concentrated bath, and its own entropy is counted in the energy. Bringing molecules together costs a gas's entropy here, so a barrier from the separate reactants probably grows too fast with temperature, by roughly 15 kJ/mol in 100 K, and these rates give no reliable activation energy."}, "known_errors": "These calculations missed their check against measurements, in every method. On 31 measured rates of molecules in water, ωB97M-V's barriers are 13 kJ/mol (17%) off on average, which is over a hundredfold in rate. It orders 49 of 53 clearly different pairs of molecules' rates rightly, but its differences are about as far off as the measured ones are large. Against 19 etch rates of Si, Ge and their compounds, each taken as one site's barrier, it's 27 kJ/mol (30%) off, and orders only 16 of 21 clear pairs rightly, so it doesn't predict selectivities. Its 22 activation energies are 30 kJ/mol (51%) too low on average. No molecule tested an oxidation, fluoride's attack on Si, or any bond of Si or Ge but Si–O, and nothing tested HfO₂, ZrO₂, a low-k film or any III–V compound but AlN. For metals, ωB97M-V's barriers are 15 kJ/mol (29%) too low on average for eight exchanges on dissolved Al and Ga. Against nine etch rates of metals' oxides they are 44 (54%) too low, and order only 8 of 14 clear pairs rightly. In our own tests, three new searches in place of the one, with an earlier and less thorough way of following them up, moved 102 barriers by 4 kJ/mol (6%) on average, 13 of them by over 10, and by at most 26. Converging and vibrating the structures again in a triple-zeta basis on every atom moved 21 smaller cases' barriers by 1.2 kJ/mol (1.4%) on average, and by at most 4. The forces leave out the grid's response. Adding it, on a finer grid, moved 34 structures' free energies by 0.3 kJ/mol on average (0.4% of a typical barrier), and by at most 3.", "separate_reactants": {"about": "The zero of every level is the cluster alone at 1 mol/L, and the etchant together with its waters at 1 mol/L, each in the continuum. That leaves out the coming together of Br⁻ and H₃O⁺ from a dilute bath, whose free energy is +25 kJ/mol by ωB97M-V at 1 mol/L, from three waters round each. The cluster's form has OH(In) and OH(In)(In) in place of the named form's O(In)(In) and OH₂(In), since none was found that is clearly lower by ωB97M-V. Its metal has taken up no more water there, so the other levels include any that it then binds.", "cluster": {"centre": "In6", "centre's_charge": 1.66, "centre's_neighbours": [{"atoms": "In6–O5", "group": "OH(In), which leaves", "length_ang": 2.16, "bond_order": 0.38, "charge": -0.91, "hydrogen_bonds_accepted": 0}, {"atoms": "In6–O7", "group": "OH", "length_ang": 2.063, "bond_order": 0.56, "charge": -0.96, "hydrogen_bonds_accepted": 1, "angle_from_the_leaving_atom": 94}, {"atoms": "In6–O8", "group": "OH", "length_ang": 2.091, "bond_order": 0.5, "charge": -0.92, "hydrogen_bonds_accepted": 1, "angle_from_the_leaving_atom": 99}, {"atoms": "In6–O9", "group": "OH", "length_ang": 2.041, "bond_order": 0.64, "charge": -0.98, "hydrogen_bonds_accepted": 0, "angle_from_the_leaving_atom": 112}], "highest_filled_eV": -10.6, "lowest_empty_eV": -0.136}, "etchant_with_its_waters": {"molecules": "Br⁻ + H₃O⁺ + 2 H₂O", "highest_filled_eV": -9.061}}, "mechanism": "binding first: the metal takes a new group, beside its waters or in place of one, and the bond breaks afterwards", "lowest_path_found": [{"point": "the reactants' complex", "molecules": "In₂H₁₅O₁₀⁺ + Br⁻", "free_energy_at_25_C_kJ_per_mol": {"ωB97M-V": -107.2, "PBE0-D3(BJ)": -88.4, "r²SCAN-D4": -105.9, "LC-ωPBE-D3(BJ)": -98.7, "ωB97M-V in C-PCM": -129.4}, "energy_without_thermal_terms_by_ωB97M-V_kJ_per_mol": -169.9, "centre": "In6", "centre's_charge": 1.62, "centre's_neighbours": [{"atoms": "In6–O5", "group": "OH(In), which leaves", "length_ang": 2.127, "bond_order": 0.41, "charge": -0.9, "hydrogen_bonds_accepted": 0}, {"atoms": "In6–O4", "group": "OH₂", "length_ang": 2.315, "bond_order": 0.26, "charge": -0.72, "hydrogen_bonds_accepted": 0, "angle_from_the_leaving_atom": 89}, {"atoms": "In6–O7", "group": "OH", "length_ang": 2.046, "bond_order": 0.62, "charge": -0.98, "hydrogen_bonds_accepted": 0, "angle_from_the_leaving_atom": 121}, {"atoms": "In6–O8", "group": "OH₂", "length_ang": 2.239, "bond_order": 0.3, "charge": -0.77, "hydrogen_bonds_accepted": 0, "angle_from_the_leaving_atom": 86}, {"atoms": "In6–O11", "group": "OH", "length_ang": 2.08, "bond_order": 0.51, "charge": -0.93, "hydrogen_bonds_accepted": 1, "angle_from_the_leaving_atom": 107}]}, {"point": "saddle 1", "what": "Between the two ends of its descents, In6–Br10 forms.", "unstable_mode_per_cm": "52i", "that_mode_mostly_changes": ["In6–Br10"], "free_energy_at_25_C_kJ_per_mol": {"ωB97M-V": -88.0, "PBE0-D3(BJ)": -63.8, "r²SCAN-D4": -85.1, "LC-ωPBE-D3(BJ)": -75.8, "ωB97M-V in C-PCM": -117.3}, "energy_without_thermal_terms_by_ωB97M-V_kJ_per_mol": -153.6, "centre": "In6", "centre's_charge": 1.52, "centre's_neighbours": [{"atoms": "In6–O5", "group": "OH(In), which leaves", "length_ang": 2.117, "bond_order": 0.41, "charge": -0.9, "hydrogen_bonds_accepted": 0}, {"atoms": "In6–O4", "group": "OH₂", "length_ang": 2.359, "bond_order": 0.23, "charge": -0.72, "hydrogen_bonds_accepted": 0, "angle_from_the_leaving_atom": 82}, {"atoms": "In6–O8", "group": "OH", "length_ang": 2.054, "bond_order": 0.6, "charge": -0.99, "hydrogen_bonds_accepted": 0, "angle_from_the_leaving_atom": 145}, {"atoms": "In6–O9", "group": "OH", "length_ang": 2.097, "bond_order": 0.49, "charge": -0.93, "hydrogen_bonds_accepted": 1, "angle_from_the_leaving_atom": 93}, {"atoms": "In6–Br10", "group": "Br", "length_ang": 3.319, "bond_order": 0.24, "charge": -0.72, "hydrogen_bonds_accepted": 1, "angle_from_the_leaving_atom": 71}, {"atoms": "In6–O11", "group": "OH₂", "length_ang": 2.257, "bond_order": 0.29, "charge": -0.77, "hydrogen_bonds_accepted": 0, "angle_from_the_leaving_atom": 96}]}, {"point": "intermediate 1", "what": "an intermediate with the bond whole, and a new group other than water on the metal", "molecules": "In₂H₁₃O₉Br + H₂O", "free_energy_at_25_C_kJ_per_mol": {"ωB97M-V": -122.1, "PBE0-D3(BJ)": -105.4, "r²SCAN-D4": -124.0, "LC-ωPBE-D3(BJ)": -114.1, "ωB97M-V in C-PCM": -152.8}, "energy_without_thermal_terms_by_ωB97M-V_kJ_per_mol": -187.4, "centre": "In6", "centre's_charge": 1.4, "centre's_neighbours": [{"atoms": "In6–O5", "group": "OH(In), which leaves", "length_ang": 2.208, "bond_order": 0.34, "charge": -0.9, "hydrogen_bonds_accepted": 0}, {"atoms": "In6–O7", "group": "OH", "length_ang": 2.11, "bond_order": 0.48, "charge": -0.94, "hydrogen_bonds_accepted": 1, "angle_from_the_leaving_atom": 93}, {"atoms": "In6–O8", "group": "OH", "length_ang": 2.12, "bond_order": 0.46, "charge": -0.92, "hydrogen_bonds_accepted": 1, "angle_from_the_leaving_atom": 90}, {"atoms": "In6–O9", "group": "OH₂", "length_ang": 2.368, "bond_order": 0.22, "charge": -0.72, "hydrogen_bonds_accepted": 0, "angle_from_the_leaving_atom": 173}, {"atoms": "In6–Br10", "group": "Br", "length_ang": 2.667, "bond_order": 0.65, "charge": -0.56, "hydrogen_bonds_accepted": 0, "angle_from_the_leaving_atom": 96}, {"atoms": "In6–O11", "group": "OH₂", "length_ang": 2.297, "bond_order": 0.26, "charge": -0.76, "hydrogen_bonds_accepted": 0, "angle_from_the_leaving_atom": 94}], "imaginary_modes_counted_as_real_per_cm": ["156i"]}, {"point": "saddle 2", "what": "Between the two ends of its descents, In6–O5 breaks.", "unstable_mode_per_cm": "90i", "that_mode_mostly_changes": ["O5–In6"], "free_energy_at_25_C_kJ_per_mol": {"ωB97M-V": -87.3, "PBE0-D3(BJ)": -77.9, "r²SCAN-D4": -94.5, "LC-ωPBE-D3(BJ)": -82.1, "ωB97M-V in C-PCM": -116.1}, "energy_without_thermal_terms_by_ωB97M-V_kJ_per_mol": -156.2, "centre": "In6", "centre's_charge": 1.4, "centre's_neighbours": [{"atoms": "In6–O5", "group": "OH(In), which leaves", "length_ang": 2.96, "bond_order": 0.08, "charge": -0.91, "hydrogen_bonds_accepted": 1}, {"atoms": "In6–O7", "group": "OH", "length_ang": 2.083, "bond_order": 0.52, "charge": -0.93, "hydrogen_bonds_accepted": 1, "angle_from_the_leaving_atom": 75}, {"atoms": "In6–O8", "group": "OH", "length_ang": 2.097, "bond_order": 0.48, "charge": -0.91, "hydrogen_bonds_accepted": 1, "angle_from_the_leaving_atom": 81}, {"atoms": "In6–O9", "group": "OH₂", "length_ang": 2.295, "bond_order": 0.26, "charge": -0.75, "hydrogen_bonds_accepted": 0, "angle_from_the_leaving_atom": 57}, {"atoms": "In6–Br10", "group": "Br", "length_ang": 2.595, "bond_order": 0.75, "charge": -0.5, "hydrogen_bonds_accepted": 0, "angle_from_the_leaving_atom": 161}, {"atoms": "In6–O11", "group": "OH₂", "length_ang": 2.25, "bond_order": 0.3, "charge": -0.76, "hydrogen_bonds_accepted": 0, "angle_from_the_leaving_atom": 96}]}, {"point": "the products' complex", "molecules": "InH₇O₅ + InH₆O₄Br + H₂O", "free_energy_at_25_C_kJ_per_mol": {"ωB97M-V": -92.1, "PBE0-D3(BJ)": -86.8, "r²SCAN-D4": -100.6, "LC-ωPBE-D3(BJ)": -90.1, "ωB97M-V in C-PCM": -114.3}, "energy_without_thermal_terms_by_ωB97M-V_kJ_per_mol": -157.6, "centre": "In6", "centre's_charge": 1.41, "centre's_neighbours": [{"atoms": "In6–O5", "group": "OH(In), which leaves", "length_ang": 3.669, "bond_order": 0, "charge": -0.91, "hydrogen_bonds_accepted": 1}, {"atoms": "In6–O7", "group": "OH", "length_ang": 2.086, "bond_order": 0.51, "charge": -0.93, "hydrogen_bonds_accepted": 1}, {"atoms": "In6–O8", "group": "OH", "length_ang": 2.098, "bond_order": 0.48, "charge": -0.91, "hydrogen_bonds_accepted": 1}, {"atoms": "In6–O9", "group": "OH₂", "length_ang": 2.255, "bond_order": 0.29, "charge": -0.76, "hydrogen_bonds_accepted": 0}, {"atoms": "In6–Br10", "group": "Br", "length_ang": 2.571, "bond_order": 0.78, "charge": -0.48, "hydrogen_bonds_accepted": 0}, {"atoms": "In6–O11", "group": "OH₂", "length_ang": 2.254, "bond_order": 0.29, "charge": -0.76, "hydrogen_bonds_accepted": 0}]}], "barrier": {"at_25_C_kJ_per_mol": {"ωB97M-V": 34.8, "PBE0-D3(BJ)": 27.5, "r²SCAN-D4": 29.5, "LC-ωPBE-D3(BJ)": 32.1, "ωB97M-V in C-PCM": 38.5}, "range_over_the_methods_kJ_per_mol": 11.0, "that_range_as_percent_of_ωB97M-V's_barrier": 32, "by_ωB97M-V_it_runs": "from intermediate 1 to saddle 2", "its_parts_by_ωB97M-V_kJ_per_mol": {"energy_in_a_vacuum": 22.0, "the_continuum": 9.2, "zero_point_energy": -0.2, "thermal_enthalpy": -3.8, "minus_T_times_entropy": 7.5}, "the_same_rise_by_the_structures'_B3LYP-D4_kJ_per_mol": 28.9}, "rates": [{"celsius": 25, "barrier_by_ωB97M-V_kJ_per_mol": 34.8, "log10_of_the_rate_per_second_with_1_mol_per_L_of_etchant_with_its_parts_together": {"ωB97M-V": 6.7, "PBE0-D3(BJ)": 8.0, "r²SCAN-D4": 7.6, "LC-ωPBE-D3(BJ)": 7.2, "ωB97M-V in C-PCM": 6.1}}, {"celsius": 80, "barrier_by_ωB97M-V_kJ_per_mol": 36.1, "log10_of_the_rate_per_second_with_1_mol_per_L_of_etchant_with_its_parts_together": {"ωB97M-V": 7.5, "PBE0-D3(BJ)": 8.6, "r²SCAN-D4": 8.3, "LC-ωPBE-D3(BJ)": 7.9, "ωB97M-V in C-PCM": 7.1}}], "net_reaction": {"about": "That bond's reaction with the neutral reagent, between separate molecules in the continuum with no explicit water, each at 1 mol/L but for water, which is pure. The form of [OH][In]([OH])(<-[OH2])[O][In]([OH])([OH])<-[OH2] that is used has OH(In) and OH(In)(In) in place of the named form's O(In)(In) and OH₂(In), since none was found that is clearly lower by ωB97M-V. Against eight measured equilibria, ωB97M-V's net reactions are 28 kJ/mol (109%) too favourable for the four in which HF replaces a borate's OH, and 6 (47%) off on average for the rest.", "smiles": "Br + [OH][In]([OH])(<-[OH2])[O][In]([OH])([OH])<-[OH2] >> [OH][In]([OH])(<-[OH2])[Br] + [OH][In]([OH])([OH])<-[OH2]", "free_energy_at_25_C_kJ_per_mol": {"ωB97M-V": -72.5, "PBE0-D3(BJ)": -73.7, "r²SCAN-D4": -66.1, "LC-ωPBE-D3(BJ)": -69.1, "CCSD(T)": -73.2, "ωB97M-V in C-PCM": -63.8}, "energy_without_thermal_terms_by_ωB97M-V_kJ_per_mol": -52.2}, "other_saddles_or_held_points": {"about": "These are the structures' own B3LYP-D4 energies, with no thermal terms, above the reactants' complex. None is on the paths above.", "list": [{"between": ["the products' complex", "an intermediate with the bond whole, and a new group other than water on the metal"], "is_a_saddle": true, "energy_kJ_per_mol": 26.8, "changing_bonds_ang": ["O–In 3.16"]}, {"between": ["intermediate 1", "an intermediate with the bond whole, and a new group other than water on the metal"], "is_a_saddle": true, "energy_kJ_per_mol": 31.6, "changing_bonds_ang": ["O–H 1.22", "O–H 1.37", "O–H 1.09", "O–H 1.20"]}]}, "starts_in_the_search": 11953, "doubts": ["Some of these results are doubtful; see the notes after them."], "series": ["M(OH)₂(H₂O)–OM(OH)₂(H₂O), in which what changes is the element M", "In(OH)₂(H₂O) bound to a metal through O, in which what changes is the group that leaves", "In(OH)₂(H₂O)–OIn(OH)₂(H₂O) with each etchant"], "structures_ang": {"the separate cluster": ["O 0.322 1.838 3.271", "In 0.537 1.237 1.348", "O 1.541 2.060 -0.217", "O 1.267 -0.824 1.585", "O -1.245 0.577 0.370", "In -0.916 -0.709 -1.333", "O 0.227 0.681 -2.341", "O 0.391 -2.078 -0.445", "O -2.656 -1.521 -2.023", "H 0.375 2.805 3.319", "H 1.168 1.620 -1.017", "H 0.954 -1.406 0.780", "H 2.234 -0.898 1.639", "H 0.788 0.245 -3.000", "H -0.058 -2.907 -0.220", "H -1.901 0.219 0.989", "H -3.028 -0.939 -2.705"], "the reactants' complex": ["O -1.473 -0.084 -1.476", "In -1.367 -0.508 0.749", "O -3.407 -0.814 1.002", "O 1.935 2.093 -1.392", "O 0.653 0.284 0.795", "In 2.011 -0.140 -0.786", "O 4.035 -0.092 -0.492", "O 1.840 -2.287 -0.172", "O -1.881 1.735 1.088", "Br -1.120 3.240 -1.744", "O 0.872 -0.633 -2.455", "O -0.577 -2.464 0.528", "O -1.093 -0.537 3.058", "H -1.528 0.886 -1.631", "H -3.586 -1.766 1.000", "H 1.014 2.451 -1.475", "H 2.387 2.679 -0.762", "H 4.376 0.783 -0.732", "H 2.394 -2.509 0.593", "H 0.647 1.232 1.001", "H -1.686 2.287 0.290", "H -2.828 1.859 1.264", "H 1.035 -0.008 -3.178", "H -0.592 -0.344 -1.918", "H 0.848 -2.427 0.125", "H -1.096 -2.981 -0.106", "H -0.178 -0.718 3.333", "H -1.633 -1.218 3.494"], "saddle 1": ["O -2.168 0.305 0.336", "In -0.429 0.516 1.491", "O 0.875 0.892 3.051", "O 2.903 -1.590 -1.546", "O 1.120 0.190 -0.024", "In 0.673 -0.865 -1.804", "O -0.410 2.736 0.705", "O 1.052 -0.991 -3.819", "O 0.000 -2.562 -0.773", "Br 0.825 2.377 -2.501", "O -1.425 -0.071 -2.050", "O -0.492 -1.742 1.621", "O -1.978 1.018 3.180", "H -2.703 1.111 0.393", "H 1.781 0.802 2.720", "H 3.148 -2.315 -2.145", "H 3.102 -1.915 -0.652", "H -0.109 2.746 -0.233", "H 0.953 -0.099 -4.187", "H 1.498 1.044 -0.293", "H -0.794 -2.936 -1.182", "H -0.309 -2.124 0.682", "H -1.307 0.816 -2.439", "H -1.787 0.103 -1.090", "H 0.203 -2.099 2.197", "H 0.229 3.293 1.181", "H -2.803 0.510 3.105", "H -1.647 0.848 4.078"], "intermediate 1": ["O 2.306 3.497 0.118", "In 1.259 1.763 0.428", "O 0.908 0.785 2.234", "O -0.707 2.832 0.663", "O 0.257 0.768 -1.151", "In -1.470 -0.542 -0.733", "O -0.388 -2.309 -1.129", "O -2.487 1.080 0.177", "O -3.253 -1.929 -0.022", "Br -2.567 -0.301 -3.152", "O -0.825 -0.966 1.431", "O 3.034 0.358 0.043", "O 2.042 -2.075 -0.128", "H 3.255 3.299 0.111", "H 1.713 0.337 2.536", "H -1.476 2.155 0.491", "H -0.842 3.187 1.556", "H -0.386 -2.487 -2.082", "H -3.134 1.453 -0.440", "H 0.901 0.277 -1.685", "H -3.433 -2.672 -0.623", "H -4.096 -1.452 0.053", "H -0.408 -1.840 1.485", "H -0.131 -0.311 1.788", "H 3.507 0.572 -0.776", "H 2.684 -0.582 -0.072", "H 2.607 -2.726 -0.569", "H 1.130 -2.170 -0.553"], "saddle 2": ["O 1.930 3.438 0.226", "In 0.956 1.627 0.295", "O 0.606 0.655 2.115", "O -1.059 2.624 0.413", "O 0.154 0.705 -1.399", "In -1.845 -1.159 -0.265", "O -0.345 -2.386 -1.027", "O -2.646 0.637 0.464", "O -2.061 -0.179 -2.329", "Br -3.881 -2.760 -0.101", "O -0.843 -1.403 1.735", "O 2.869 0.371 0.062", "O 2.035 -2.121 0.069", "H 2.887 3.292 0.271", "H 1.446 0.386 2.516", "H -1.746 1.853 0.460", "H -1.182 3.154 1.215", "H -0.325 -2.327 -1.994", "H -2.936 0.507 1.380", "H 0.794 0.063 -1.740", "H -1.221 0.362 -2.171", "H -2.796 0.455 -2.365", "H -0.256 -2.176 1.739", "H -0.232 -0.584 1.915", "H 3.338 0.558 -0.767", "H 2.603 -0.602 0.020", "H 1.139 -2.221 -0.382", "H 2.616 -2.769 -0.356"], "the products' complex": ["O 1.925 3.401 0.194", "In 0.974 1.570 0.126", "O 0.486 0.657 1.944", "O -1.060 2.520 0.219", "O 0.527 0.889 -1.801", "In -2.003 -1.186 -0.142", "O -0.327 -2.326 -0.631", "O -2.802 0.676 0.408", "O -1.729 -0.209 -2.156", "Br -4.026 -2.768 -0.266", "O -1.190 -1.251 1.959", "O 2.897 0.314 0.153", "O 2.019 -2.128 0.526", "H 2.884 3.269 0.169", "H 1.297 0.366 2.387", "H -1.270 3.039 -0.573", "H -1.793 1.793 0.293", "H -0.241 -2.399 -1.594", "H -3.117 0.642 1.324", "H 1.217 0.280 -2.104", "H -0.812 0.271 -2.069", "H -2.387 0.486 -2.320", "H -0.705 -2.073 2.136", "H -0.484 -0.491 1.994", "H 3.404 0.374 -0.672", "H 2.630 -0.655 0.252", "H 2.560 -2.852 0.178", "H 1.125 -2.211 0.067"]}, "notes_on_the_results": {"doubts": ["For intermediate 1: a further imaginary mode of 156i cm⁻¹ remained, though it was pushed along that mode and relaxed again."]}, "run_times": ["search by a learned potential (OrbMol-v2) plus a model of solvation (28 atoms): 750 s on 32 vCPUs (Intel Xeon).", "convergence of saddles, with the descents to their ends, by B3LYP-D4 in C-PCM water, in PySCF, 5 runs (28 atoms): 902 to 1,357 s each on 16 vCPUs (AMD EPYC, Intel Xeon).", "relaxation of the lowest candidates by B3LYP-D4 in C-PCM water, in PySCF, 5 runs (28 atoms): 512 to 881 s each on 16 vCPUs (AMD EPYC, Intel Xeon).", "search by a learned potential (OrbMol-v2) plus a model of solvation, 8 runs (11 to 28 atoms): 74 to 1,473 s each on 16 vCPUs (AMD EPYC, Intel Xeon).", "vibrations by B3LYP-D4 in C-PCM water, in PySCF, 6 runs (28 atoms): 745 to 1,211 s each on 32 vCPUs (AMD EPYC, Intel Xeon).", "def2-TZVPD single points in PySCF, in four functionals in SMD water, and in ωB97M-V also in C-PCM and a vacuum, 9 runs (28 atoms): 825 to 974 s each on 8 vCPUs (AMD EPYC, Intel Xeon).", "relaxation of the lowest candidates by B3LYP-D4 in C-PCM water, in PySCF, 2 runs (17 atoms): 216 to 218 s each on 8 vCPUs (AMD EPYC, Intel Xeon).", "vibrations by B3LYP-D4 in C-PCM water, in PySCF, 2 runs (17 atoms): 328 to 355 s each on 16 vCPUs (AMD EPYC).", "def2-TZVPD single points in PySCF, in four functionals in SMD water, and in ωB97M-V also in C-PCM and a vacuum, 6 runs (2 to 17 atoms): 16 to 475 s each on 4 vCPUs (AMD EPYC, Intel Xeon).", "relaxation of the lowest candidates by B3LYP-D4 in C-PCM water, in PySCF, 4 runs (2 to 11 atoms): 16 to 217 s each on 4 vCPUs (AMD EPYC, Intel Xeon).", "vibrations by B3LYP-D4 in C-PCM water, in PySCF, 4 runs (2 to 11 atoms): 7 to 268 s each on 4 vCPUs (AMD EPYC, Intel Xeon).", "search by a learned potential (OrbMol-v2) plus a model of solvation, 3 runs (2 to 10 atoms): 18 to 212 s each on 4 vCPUs (AMD EPYC)."]}